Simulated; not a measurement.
{"material": "amorphous SiO₂/largely crystalline HfO₂ with an oxide layer of 75% Al and 25% Zr", "family": "dipole layers between amorphous silica and largely crystalline hafnia", "design": {"dopant": "Al", "codopant": "Zr", "share": 25}, "added_cations_1e14_per_cm2": {"Al": 5.44, "Zr": 1.81}, "method": "Learned potentials made this structure. NEP89 quenched the two films, and PET-MAD relaxed them, and then, with every mass set to 25 u, melted the middle of the stack at 5000 K, held it at 3200 K for 4.5 ps, cooled it to 1400 K in 9 ps and then to 100 K, and relaxed it. r²SCAN at 500 eV (PAW, Γ point, dipole correction) then relaxed it for up to 12 steps, towards 0.12 eV/Å. Atoms tagged 0 stayed where the potentials put them, and those tagged 2 moved as one body. The undoped stacks' and crystalline oxides' values were calculated beforehand in the DFT code, with the same PAW files. A threshold shift is the vacuum step of a blank, which is the same stack with a layer of HfO₂, less this stack's.", "check_against_measurements": "This method missed its check: for six elements, differences between mean shifts were 0.32 V off, where 0.25 was allowed and predicting no change gives 0.44. That supports a large change's direction, and not its size. The other quantities are unchecked. Measured with Al alone, in other stacks: +40 mV for each 10¹⁴/cm² (Suarez-Segovia et al., IEEE Electron Device Letters), and +0.12 V for 0.56 nm of its oxide (Zheng et al., IEEE Transactions on Electron Devices, 2022). No measured shift was compared for Zr.", "limits": "There is no silicon channel, gate metal or fixed charge, and the layer was put at the interface by hand. The potentials have no explicit long-range electrostatics. PET-MAD's energies favour large dipoles more than r²SCAN's do, so it probably exaggerates differences between layers. The slab's free faces can set its gap. The melt's height is fixed by an assumed volume for each oxide, which the added thickness mostly repeats.", "note": "This is one small glass. Its step scatters from glass to glass by 0.6 to 1.2 V, depending on the layer, so only the mean of many is a prediction. A state's shares are as the DFT code divides it among the atoms, and another division would give other shares.", "zero_of_the_shifts": "The blank only adds HfO₂ to HfO₂, which should shift nothing, yet its vacuum step lies 0.26 ± 0.05 V from that of the stack with no layer, for an unknown cause. So the zero of these shifts is unsure by about that much, and those from the blank were mostly more negative than the measured ones.", "threshold_shift_of_all_cells_V": {"mean": 0.137, "standard_error": 0.077, "cells": 126, "mean_from_the_stack_with_no_layer": 0.397}, "r2SCAN": {"vacuum_step_hafnia_less_silica_eV": -1.094, "slab_gap_eV": 4.354, "highest_filled_state_shares": {"Si": 0.0, "O": 0.95, "Hf": 0.03, "Al": 0.01, "Zr": 0.0}, "lowest_empty_state_shares": {"Si": 0.0, "O": 0.36, "Hf": 0.61, "Al": 0.02, "Zr": 0.01}, "threshold_shift_V": -0.446, "largest_force_left_eV_per_angstrom": 0.098, "dopants": {"Al": {"effective_coordination_number": 4.03, "oxygen_bond_angstrom": 1.774, "share_of_its_oxygens_on_Si": 0.39, "share_of_its_oxygens_on_Hf": 0.5}, "Zr": {"effective_coordination_number": 4.89, "oxygen_bond_angstrom": 2.069, "share_of_its_oxygens_on_Si": 0.1, "share_of_its_oxygens_on_Hf": 0.7}}, "Si_O_Si_bridges": 45, "oxygens_on_one_Si": 6, "O_O_bonds": 0}, "structure_from_the_learned_potentials": {"cell_angstrom": [10.5, 10.5, 29.0], "elements": "Si O Si O O O O Si Si Si O Si Si O O O O O Si O O O Si Si O O Si O O Si Si O Si O O O O O Si O O Si O O O O O Si Si O O O O Si Si O O O O O O Si Si O O O O Si O Si O O O Hf Hf O Hf Hf O Hf Hf O O O O O O O O O Hf Hf Hf O O O O O O O Hf Hf Hf Hf O O O O Hf O O O Hf O O Hf O O O O O Hf O O O O O Hf O O O O Hf O Hf Hf Hf Hf O O O O O Hf O O O O O Al Zr O O Zr O Al Al O Al O Al O Al O O", "tags": "111110010000110110011101010101100001001110000101001011000001110010111011222111211211211111222111121211121212111112122212112122121112111112111221111111111111111111111", "positions_angstrom": [[6.248, 7.119, 9.567], [1.979, 9.875, 12.276], [1.784, 4.524, 10.745], [3.392, 1.694, 12.157], [7.496, 0.176, 10.133], [4.228, 0.771, 6.075], [3.615, 0.023, 8.43], [10.32, 6.854, 10.188], [8.544, 1.323, 6.191], [1.654, 8.799, 6.696], [7.317, 7.693, 6.173], [6.32, 3.353, 6.228], [7.754, 5.951, 11.868], [7.184, 2.939, 10.028], [10.498, 6.438, 8.617], [6.465, 6.318, 10.954], [8.894, 6.725, 10.948], [3.289, 8.769, 6.526], [4.272, 9.977, 7.045], [6.009, 8.723, 9.833], [0.618, 1.579, 12.011], [0.77, 7.609, 13.093], [1.027, 1.058, 5.907], [5.79, 2.587, 9.283], [3.034, 5.487, 8.092], [5.289, 1.126, 9.892], [7.544, 6.204, 6.815], [0.484, 8.271, 10.595], [8.376, 9.32, 8.056], [4.606, 2.34, 13.059], [7.458, 2.884, 11.622], [3.107, 3.1, 7.202], [0.102, 6.146, 7.037], [7.594, 2.522, 5.643], [7.888, 10.376, 5.776], [8.545, 1.75, 11.998], [9.104, 5.886, 6.508], [1.35, 9.315, 8.237], [2.062, 0.931, 11.686], [9.846, 0.458, 9.93], [0.674, 5.745, 11.023], [2.081, 4.222, 7.737], [1.308, 1.248, 7.512], [0.946, 4.78, 6.729], [2.177, 1.953, 5.129], [1.631, 4.017, 12.247], [8.712, 1.345, 7.836], [6.013, 10.232, 10.531], [7.343, 9.203, 6.776], [6.665, 4.953, 6.235], [6.054, 2.493, 12.323], [1.139, 9.95, 5.648], [5.851, 10.057, 12.114], [4.045, 5.305, 9.343], [8.544, 0.18, 8.96], [5.803, 9.532, 7.167], [6.145, 2.661, 7.706], [0.892, 7.412, 6.387], [7.179, 6.339, 8.394], [8.023, 4.35, 11.99], [1.51, 3.822, 9.281], [9.768, 0.807, 11.544], [2.012, 0.276, 8.624], [4.918, 3.121, 5.391], [3.18, 5.35, 10.699], [10.025, 1.533, 5.547], [2.027, 0.861, 10.084], [0.642, 8.886, 12.112], [4.782, 3.856, 9.472], [3.613, 2.255, 5.902], [4.798, 6.676, 9.098], [9.842, 9.862, 12.33], [2.011, 9.667, 22.022], [9.017, 7.996, 23.153], [0.278, 5.559, 21.544], [2.19, 4.227, 18.441], [9.054, 2.572, 20.886], [9.41, 4.415, 15.427], [9.026, 4.57, 22.05], [5.449, 7.931, 19.369], [8.808, 7.727, 19.481], [7.268, 6.751, 23.281], [5.492, 4.672, 18.032], [7.331, 3.666, 20.273], [5.515, 1.604, 22.727], [0.139, 1.009, 16.872], [8.267, 9.792, 17.279], [7.338, 8.997, 19.704], [2.018, 9.692, 18.358], [5.77, 2.02, 18.916], [3.758, 0.268, 22.56], [7.259, 0.268, 22.571], [5.514, 8.004, 23.146], [6.958, 7.551, 15.816], [3.798, 3.625, 20.562], [9.759, 8.66, 15.29], [10.455, 8.938, 19.393], [3.769, 9.19, 23.863], [0.155, 6.358, 19.622], [9.018, 1.6, 22.743], [0.326, 0.402, 18.756], [8.877, 1.027, 15.864], [3.714, 5.435, 17.793], [3.778, 5.563, 21.543], [3.764, 6.318, 19.653], [2.016, 1.604, 22.725], [7.252, 6.392, 19.573], [2.006, 7.097, 21.346], [7.128, 3.661, 17.971], [3.815, 1.115, 20.697], [7.208, 1.108, 20.772], [3.723, 8.859, 19.883], [2.029, 2.689, 20.871], [5.528, 4.576, 22.04], [7.552, 10.243, 14.733], [0.256, 0.266, 22.57], [5.508, 7.096, 21.34], [3.767, 6.749, 23.284], [7.447, 6.427, 13.365], [0.263, 9.186, 23.871], [1.984, 1.712, 18.868], [7.172, 0.448, 18.704], [7.257, 9.189, 23.871], [4.956, 6.176, 15.017], [2.027, 4.574, 22.041], [0.268, 6.745, 23.29], [9.024, 1.425, 19.135], [7.282, 5.56, 21.542], [0.249, 3.676, 20.407], [3.367, 4.16, 16.172], [1.946, 6.762, 17.66], [5.516, 9.669, 22.011], [3.698, 0.214, 18.842], [5.462, 9.837, 18.345], [0.4, 5.096, 18.018], [0.791, 7.458, 15.222], [5.537, 2.647, 20.907], [2.013, 7.999, 23.151], [10.076, 5.423, 13.925], [7.42, 4.69, 15.845], [0.361, 1.137, 20.765], [9.02, 7.093, 21.345], [9.011, 9.663, 22.025], [1.925, 7.89, 19.332], [2.148, 8.867, 15.47], [2.111, 1.647, 14.968], [10.164, 6.228, 16.512], [4.934, 9.205, 14.888], [4.73, 7.365, 17.498], [5.992, 10.252, 13.856], [3.182, 0.03, 15.188], [7.49, 1.858, 17.021], [4.271, 3.784, 13.594], [2.135, 2.563, 16.752], [9.126, 2.566, 14.773], [6.759, 5.995, 14.891], [1.016, 5.559, 12.971], [9.005, 4.325, 18.033], [5.17, 7.771, 15.853], [0.548, 3.74, 16.428], [3.634, 4.986, 14.623], [3.598, 0.907, 16.923], [8.118, 8.847, 15.758], [4.873, 1.135, 14.163], [2.18, 5.908, 14.304]]}, "structure_after_r2SCAN": {"cell_angstrom": [10.5, 10.5, 29.0], "elements": "Si O Si O O O O Si Si Si O Si Si O O O O O Si O O O Si Si O O Si O O Si Si O Si O O O O O Si O O Si O O O O O Si Si O O O O Si Si O O O O O O Si Si O O O O Si O Si O O O Hf Hf O Hf Hf O Hf Hf O O O O O O O O O Hf Hf Hf O O O O O O O Hf Hf Hf Hf O O O O Hf O O O Hf O O Hf O O O O O Hf O O O O O Hf O O O O Hf O Hf Hf Hf Hf O O O O O Hf O O O O O Al Zr O O Zr O Al Al O Al O Al O Al O O", "tags": "111110010000110110011101010101100001001110000101001011000001110010111011222111211211211111222111121211121212111112122212112122121112111112111221111111111111111111111", "positions_angstrom": [[6.243, 7.134, 9.542], [1.957, 9.929, 12.367], [1.796, 4.558, 10.741], [3.392, 1.74, 12.054], [7.498, 0.179, 10.137], [4.228, 0.771, 6.075], [3.615, 0.023, 8.43], [10.328, 6.899, 10.178], [8.544, 1.323, 6.191], [1.654, 8.799, 6.696], [7.317, 7.693, 6.173], [6.32, 3.353, 6.228], [7.748, 5.983, 11.851], [7.204, 2.974, 9.989], [10.498, 6.438, 8.617], [6.462, 6.352, 10.935], [8.902, 6.75, 10.944], [3.289, 8.769, 6.526], [4.272, 9.977, 7.045], [6.023, 8.74, 9.758], [0.605, 1.634, 11.963], [0.706, 7.622, 13.084], [1.027, 1.058, 5.907], [5.799, 2.617, 9.274], [3.034, 5.487, 8.092], [5.298, 1.148, 9.832], [7.544, 6.204, 6.815], [0.482, 8.32, 10.603], [8.376, 9.32, 8.056], [4.606, 2.364, 12.973], [7.465, 2.914, 11.581], [3.107, 3.1, 7.202], [0.102, 6.146, 7.037], [7.594, 2.522, 5.643], [7.888, 10.376, 5.776], [8.55, 1.782, 11.936], [9.104, 5.886, 6.508], [1.35, 9.315, 8.237], [2.043, 0.966, 11.687], [9.851, 0.453, 9.912], [0.691, 5.79, 10.996], [2.081, 4.222, 7.737], [1.308, 1.248, 7.512], [0.946, 4.78, 6.729], [2.177, 1.953, 5.129], [1.62, 4.07, 12.246], [8.712, 1.345, 7.836], [5.991, 10.246, 10.456], [7.343, 9.203, 6.776], [6.665, 4.953, 6.235], [6.064, 2.488, 12.258], [1.139, 9.95, 5.648], [5.728, 10.049, 12.014], [4.051, 5.322, 9.336], [8.544, 0.18, 8.96], [5.803, 9.532, 7.167], [6.145, 2.661, 7.706], [0.892, 7.412, 6.387], [7.179, 6.339, 8.394], [8.005, 4.382, 11.967], [1.527, 3.826, 9.29], [9.769, 0.837, 11.511], [2.012, 0.276, 8.624], [4.918, 3.121, 5.391], [3.192, 5.38, 10.694], [10.025, 1.533, 5.547], [2.007, 0.794, 10.1], [0.615, 8.913, 12.138], [4.792, 3.881, 9.474], [3.613, 2.255, 5.902], [4.792, 6.696, 9.076], [9.832, 9.914, 12.333], [1.716, 9.743, 21.728], [8.722, 8.072, 22.858], [-0.017, 5.635, 21.25], [1.922, 4.244, 18.218], [8.753, 2.647, 20.586], [9.177, 4.432, 15.215], [8.732, 4.646, 21.755], [5.185, 8.001, 19.104], [8.526, 7.82, 19.162], [6.973, 6.827, 22.986], [5.209, 4.745, 17.836], [7.035, 3.739, 20.016], [5.22, 1.68, 22.432], [-0.083, 1.066, 16.633], [8.115, 9.752, 17.154], [7.047, 9.058, 19.492], [1.715, 9.702, 18.088], [5.525, 2.101, 18.625], [3.463, 0.344, 22.265], [6.964, 0.344, 22.276], [5.22, 8.08, 22.851], [6.746, 7.567, 15.716], [3.514, 3.696, 20.287], [9.648, 8.612, 15.242], [10.198, 8.982, 19.216], [3.475, 9.266, 23.568], [-0.115, 6.418, 19.331], [8.723, 1.676, 22.448], [0.041, 0.422, 18.514], [8.653, 1.031, 15.644], [3.424, 5.44, 17.531], [3.483, 5.639, 21.248], [3.396, 6.369, 19.362], [1.722, 1.68, 22.43], [6.982, 6.471, 19.279], [1.711, 7.173, 21.051], [6.804, 3.655, 17.66], [3.532, 1.182, 20.398], [6.909, 1.184, 20.487], [3.437, 8.898, 19.611], [1.749, 2.764, 20.559], [5.233, 4.652, 21.745], [7.423, 10.169, 14.572], [-0.038, 0.342, 22.275], [5.213, 7.172, 21.046], [3.472, 6.825, 22.989], [7.387, 6.45, 13.343], [-0.032, 9.262, 23.576], [1.71, 1.725, 18.588], [6.898, 0.485, 18.458], [6.962, 9.265, 23.577], [4.771, 6.186, 14.863], [1.732, 4.65, 21.747], [-0.027, 6.821, 22.995], [8.744, 1.443, 18.878], [6.988, 5.636, 21.248], [-0.046, 3.769, 20.062], [3.175, 4.076, 15.96], [1.635, 6.795, 17.295], [5.221, 9.745, 21.716], [3.392, 0.225, 18.567], [5.192, 9.887, 18.086], [0.064, 4.985, 17.87], [0.678, 7.391, 15.269], [5.249, 2.727, 20.626], [1.719, 8.075, 22.857], [9.954, 5.435, 13.774], [7.152, 4.647, 15.691], [0.082, 1.233, 20.483], [8.725, 7.169, 21.05], [8.716, 9.739, 21.731], [1.649, 7.905, 19.04], [2.018, 8.863, 15.336], [1.895, 1.625, 14.68], [9.787, 6.182, 16.41], [4.75, 9.201, 14.67], [4.431, 7.408, 17.277], [5.857, 10.248, 13.738], [2.979, -0.003, 14.891], [7.202, 1.795, 16.754], [4.277, 3.828, 13.453], [1.868, 2.518, 16.463], [8.854, 2.579, 14.577], [6.558, 6.013, 14.794], [0.932, 5.623, 12.913], [8.733, 4.154, 17.817], [4.946, 7.796, 15.667], [0.324, 3.778, 16.166], [3.497, 4.955, 14.457], [3.328, 0.883, 16.649], [7.991, 8.799, 15.629], [4.813, 1.165, 14.076], [2.055, 5.917, 14.274]]}, "run_times": ["melt and quench of 2 cells with the learned potential PET-MAD, 64 runs (165 atoms): 2,112 to 6,407 s each on 4 vCPUs (AMD EPYC, Intel Xeon).", "r²SCAN relaxation, 128 runs (165 atoms): 99 to 1,020 s each on 16 vCPUs (AMD EPYC, Intel Xeon).", "HSE06 single point, 3 runs (165 atoms): 383 to 416 s each on 16 vCPUs (AMD EPYC)."]}